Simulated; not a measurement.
{"formula": "BaSrZnAs2", "space_group": "Cmc2_1", "property": "surface energy and band edges", "of": {"face": "(0 1 0)", "termination": "Ba, with As at 0.80 Å beneath it as cut"}, "method": {"name": "r²SCAN+rVV10 on a slab, with HSE06 for the band edges that are marked so", "program": "dft", "known_error": "In our tests on ten faces, ionisation energies were on average 0.4 eV off in HSE06 and 0.8 in r²SCAN, and up to 1.1 and 1.7 too low (MgO), and seven faces' affinities 0.3 and 0.4 eV off on average, and up to 0.9 and 1.2; the surface energy is untested."}, "notes": ["The band edges are the crystal's own, and leave out the face's states in the gap.", "The cut breaks 12.1 Ba–As (3.26 Å) bonds per nm², for the two new faces together.", "The slab is bare and stoichiometric. A learned potential (PET-OMat) chose its cut and starting positions, from which r²SCAN+rVV10 relaxed it, with its middle held. A reconstruction may have been missed."], "caution": "The crystal's structure or ground state is in some doubt; see the notes after the results.", "values": {"surface_energy_J_per_m2": 0.82, "ionisation_energy_eV": 2.53, "electron_affinity_eV": 1.71, "ionisation_energy_hse06_eV": 2.66, "electron_affinity_hse06_eV": 1.52, "gap_at_face_eV": 0.71, "empty_surface_states_below_conduction_bottom_eV": 0.11, "tensile_surface_stress_averaged_over_directions_N_per_m": 0.5, "outer_atoms_move_out_from_slab_middle_A": {"Ba": -0.22}}, "structure": {"cell": {"a": 4.407, "b": 17.105, "c": 7.53}, "sites": [["Ba", "4a", 0, 0.2059, 0], ["Sr", "4a", 0, 0.0292, 0.3151], ["Zn", "4a", 0, 0.4111, 0.1651], ["As", "4a", 0, 0.1594, 0.5867], ["As", "4a", 0, 0.4416, 0.5227]], "relaxed_in": "r²SCAN+rVV10", "starting_structure": "a guess, made by putting other elements into another crystal's structure, and relaxing or resizing it with learned potentials", "slab": {"atoms": 30, "thickness_A": 25.7, "surface_cell": {"a": 4.41, "b": 7.53, "gamma": 90.0}}}, "ground_state": {"method": "r²SCAN+rVV10", "program": "dft", "energy_above_hull_meV_per_atom": 0, "magnetic_order": "none"}, "notes_on_the_results": {"notes": ["The remaining notes are on the crystal's structure and ground state.", "At its size, the gap in r²SCAN+rVV10 is typically 20 to 40% too narrow, by our tests, and can be under half the real one."]}, "run_times": {"this_property": ["The learned potential PET-OMat, first guess at the structure, which DFT may not use (10 atoms): 13 s on 4 vCPUs (AMD EPYC).", "The learned potential PET-OMat, screening and relaxations of candidate slabs, 4 runs (at most 128 atoms): from 45 s (1 face) to 4.4 min (13 faces) on 16 vCPUs (AMD EPYC), summing to 7.2 min.", "r²SCAN+rVV10 relaxation in a fixed cell, 4 runs (cell with vacuum): from 20 s (20 atoms, 15 k-points, 5 steps) to 1.9 min (80 atoms, 6 k-points, 6 steps) on 16 vCPUs (AMD EPYC), summing to 3.6 min.", "r²SCAN+rVV10 single point, 16 runs: from 12 s (10 atoms, 128 k-points) to 5.5 min (60 atoms, 49 k-points, cell with vacuum) on 16 vCPUs (AMD EPYC), summing to 21 min.", "r²SCAN+rVV10 single point, 4 runs: from 23 s (10 atoms, 126 k-points) to 28 s (10 atoms, 112 k-points) on 4 vCPUs (AMD EPYC), summing to 1.7 min.", "r²SCAN+rVV10 single point with band energies, 2 runs (cell with vacuum): 54 s (30 atoms, 28 k-points, bands at 26 k-points) and 4.4 min (80 atoms, 8 k-points, bands at 14 k-points) on 16 vCPUs (AMD EPYC).", "r²SCAN+rVV10 single point with band energies, 2 runs (10 atoms, bands at 1 k-point): 12 s (48 k-points) and 17 s (80 k-points) on 4 vCPUs (AMD EPYC).", "HSE06 single point (10 atoms, 48 k-points): 20 s on 16 vCPUs (AMD EPYC).", "HSE06 single point, 2 runs (cell with vacuum): 63 s (20 atoms, 12 k-points) and 2.9 min (50 atoms, 3 k-points) on 16 vCPUs (AMD EPYC).", "Together these used 11 vCPU-hours.", "These runs were for 5 cuts of its faces together."]}}